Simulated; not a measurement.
{"formula": "RbBa2BiO5", "space_group": "Immm", "property": "lattice thermal conductivity", "of": {"temperature_K": 300}, "method": {"name": "the phonons' Boltzmann equation with three-phonon, four-phonon and isotope scattering, and wave-like tunnelling between branches, on forces from r²SCAN", "program": "The DFT code, phono3py 4.13 and FourPhonon 1.3, with our own scripts for the force constants", "known_error": "In our test of r²SCAN near 300 K on 7 crystals with such strongly damped phonons, it was typically a factor of 1.4 from the measured value, and mostly too low."}, "notes": ["The crystal is taken as perfectly ordered, and any mixing of its elements on one kind of site, as in a solid solution, would usually lower the conductivity, and greatly if their masses differ widely.", "The conductivity is a mean over directions, for the perfect lattice as it is at 0 K, whether or not that survives to this temperature.", "The force constants were fitted to the forces in 132 randomly displaced supercells, with Born charges found by perturbation theory with r²SCAN.", "The strongest bonds set the cubic forces' share, which says little of a loosely held atom.", "The carriers' medians are weighted by the heat that each mode carries, and that of the free path needn't be the product of the other two. These medians follow whichever modes still carry the heat, so more scattering can raise them.", "Branches are counted from the lowest at each wavevector.", "The phonons' mesh has 1,170 wavevectors, and a listed mode's share of the heat is that of all its equivalent wavevectors together. The modes nearest Γ also stand for the longer waves that the mesh misses, so their shares, and those of the lowest frequencies, depend on the mesh. The four-phonon rates are sampled at random, so the lifetime and share of a mode that is scattered mostly that way can be far off.", "Tunnelling between branches is in the conductivity, and is left out of the shares of the heat and of the medians.", "An element's sites are numbered in the order in which the structure lists them.", "Wavevectors q are in the reciprocal axes of the conventional cell.", "The vibrations are calculated without spin–orbit coupling, which can shift them with such heavy atoms.", "The remaining notes are on the crystal's structure and ground state.", "The gap in r²SCAN is typically 20 to 30% too narrow, by our tests."], "caution": "Some of these results are doubtful; see the notes after them.", "structure": {"cell": {"a": 4.304, "b": 6.557, "c": 12.162}, "sites": [["Rb", "2a", 0, 0, 0], ["Ba", "4j", 0.5, 0, 0.2757], ["Bi", "2c", 0.5, 0.5, 0], ["O", "2d", 0.5, 0, 0.5], ["O", "8l", 0, 0.2171, 0.3715]], "relaxed_in": "r²SCAN", "starting_structure": "a calculated one from the Alexandria database"}, "values": {"conductivity_W_per_m_K": 1.8, "conductivity_by_axis_W_per_m_K": {"a": 2.2, "b": 1.6, "c": 1.6}, "isotopically_pure_conductivity_W_per_m_K": 1.8, "conductivity_in_100_nm_grains_W_per_m_K": 1.5, "conductivity_by_axis_within_one_100_nm_grain_W_per_m_K": {"a": 2.0, "b": 1.3, "c": 1.2}, "frequency_below_which_heat_is_carried_in_100_nm_grains_cm-1": {"50%": 76, "90%": 341}, "percent_of_heat_by_the_lowest_three_branches_in_100_nm_grains": 44, "lattice_thermal_diffusivity_mm2_per_s": 0.95, "isochoric_heat_capacity_MJ_per_m3_K": 1.91, "heat_carriers": {"median_free_path_nm": 7.4, "median_speed_km_per_s": 2.2, "median_lifetime_ps": 3.5, "percent_of_heat_capacity_that_carries_half_the_heat": 1.9}, "frequency_below_which_heat_is_carried_cm-1": {"50%": 53, "90%": 324}, "percent_of_heat_by_frequency_cm-1": {"0 to 50": 48, "50 to 100": 20, "100 to 150": 6, "150 to 200": 4, "200 to 250": 5, "250 to 300": 5, "300 to 350": 5, "350 to 400": 2, "400 to 450": 0, "over 450": 5}, "percent_of_heat_by_branch": {"1": 14, "2": 23, "3": 16, "4": 3, "5": 4, "6": 5, "7 to 27": 35}, "modes_that_carry_the_most_heat": [{"branch": 3, "at": "q = (0, 0, 1/5)", "equivalent_wavevectors": 2, "frequency_cm-1": 28, "speed_km_per_s": 5.0, "lifetime_ps": 29, "percent_of_heat": 3.3}, {"branch": 3, "at": "q = (0, 1/9, 0)", "equivalent_wavevectors": 2, "frequency_cm-1": 24, "speed_km_per_s": 4.1, "lifetime_ps": 28, "percent_of_heat": 2.3}, {"branch": 2, "at": "q = (1/13, 1/9, 1/5)", "equivalent_wavevectors": 8, "frequency_cm-1": 26, "speed_km_per_s": 2.5, "lifetime_ps": 22, "percent_of_heat": 2.1}, {"branch": 1, "at": "q = (0, 0, 1/5)", "equivalent_wavevectors": 2, "frequency_cm-1": 12, "speed_km_per_s": 2.2, "lifetime_ps": 91, "percent_of_heat": 2.1}, {"branch": 2, "at": "q = (0, 1/9, 1/5)", "equivalent_wavevectors": 4, "frequency_cm-1": 19, "speed_km_per_s": 2.3, "lifetime_ps": 46, "percent_of_heat": 2.1}, {"branch": 2, "at": "q = (1/13, 1/9, 0)", "equivalent_wavevectors": 4, "frequency_cm-1": 22, "speed_km_per_s": 2.6, "lifetime_ps": 31, "percent_of_heat": 1.8}, {"branch": 3, "at": "q = (0, 1/9, 1/5)", "equivalent_wavevectors": 4, "frequency_cm-1": 36, "speed_km_per_s": 4.5, "lifetime_ps": 11, "percent_of_heat": 1.8}, {"branch": 2, "at": "q = (1/13, 0, 1/5)", "equivalent_wavevectors": 4, "frequency_cm-1": 22, "speed_km_per_s": 2.5, "lifetime_ps": 28, "percent_of_heat": 1.5}], "heat_capacity_weighted_anharmonic_linewidth_percent_of_frequency": 6.9, "that_linewidth_without_four_phonon_scattering_percent": 3.5, "cubic_forces_at_classical_thermal_displacements_percent_of_harmonic": 16, "four_phonon_percent_of_heat_carrying_phonons_scattering": 23, "tunnelling_percent_of_conductivity": 14}, "ground_state": {"method": "r²SCAN", "program": "dft", "energy_above_hull_meV_per_atom": 0, "magnetic_order": "none"}, "notes_on_the_results": {"notes": ["The conductivity would be 45% higher without four-phonon scattering, and unchanged in the relaxation-time approximation.", "Our own correction for the longest sound waves, which phono3py's mesh samples poorly, gives 9% of the conductivity.", "The grains' walls are taken to scatter every phonon. The conductivity in grains includes 0.25 W/(m K) of tunnelling, which was calculated again with the walls' scattering added to the modes' widths. The values by axis within one grain include tunnelling.", "Tunnelling isn't calculated again for the mean values without four-phonon scattering and with one isotope of each element, but is held at 0.25 W/(m K).", "By the fitted force constants, the lowest optical mode at Γ is 46 cm⁻¹, moving the atoms mostly along a, with 87% of its kinetic energy on Rb; and the lowest mode of the waves that double the cell, at q = (0, 1/2, 1/2), is 37 cm⁻¹, moving the atoms mostly along a, with 43% of its kinetic energy on Bi, 40% on Ba and 17% on O (13% on O2). Under 40 cm⁻¹ the fit can be off by tens of cm⁻¹, and can hide a weak instability. A mode can be low because its atoms are heavy, so these shares needn't show which atom is held most loosely.", "At 300 K its phonons are strongly damped. Heat then also shifts their frequencies, which is left out, and can change the value by a third or more.", "A separate calculation of its harmonic spectrum, by frozen waves, found no imaginary mode at its own wavevectors."]}, "run_times": {"this_property": ["Drawing of randomly displaced supercells: 1 s on 4 vCPUs (Intel Xeon).", "r²SCAN single point, 106 runs: from 5 s (36 atoms, 12 k-points) to 39 s (45 atoms, 12 k-points) on 16 vCPUs, summing to 16 min.", "r²SCAN single point, 30 runs (27 atoms): from 9 s (12 k-points) to 17 s (18 k-points) on 4 vCPUs (AMD EPYC), summing to 7.0 min.", "r²SCAN DFPT permittivity and Born charges with their ground state (9 atoms, 96 k-points, further k-points of its own for the field's response): 13 s on 16 vCPUs (Intel Xeon).", "phono3py and FourPhonon, phonon Boltzmann transport with three-phonon scattering and randomly sampled four-phonon processes, after a fit of force constants to given forces (9 atoms, 1,170 three-phonon q-points): 5.2 min on 16 vCPUs (AMD EPYC).", "Together these used 6.2 vCPU-hours."]}}